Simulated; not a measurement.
{"formula": "Mg2Rh3Sb", "space_group": "P-3m1", "property": "relaxed structure and formation energy", "method": {"name": "r²SCAN", "program": "dft", "known_error": "On alloys and other crystals with few anions or none in our tests, it missed measured formation enthalpies by 0.05 eV per atom and volumes by 1.5% on average. Its competing phases and elements may have used any of our builds. Put on one zero, their energies agreed within 0.13 meV per atom in nine of ten, but about one magnetic run in fifty ended in another state."}, "notes": ["A learned potential took the relaxation's first steps, and DFT finished it. No distortion of lower symmetry was looked for, except any that an order of spins or orbitals brings, so the crystal may be unstable against one.", "The values with spin–orbit coupling rest on a further run, with no atom moved. All the others leave it out.", "The hull is built from a list of measured and predicted phases of these elements, in the same method. Most of those were relaxed by a learned potential and then loosely by DFT, which in a few left the potential's cell as it was.", "In our tests the cohesive energies of 22 transition metals missed by 0.4 eV per atom on average, and a compound carries its elements' errors in proportion.", "The states at the Fermi level are averaged over about 0.1 eV.", "A label such as Rh1 counts that element's sites, in the structure's order.", "The formation energy is relative to hcp Mg, fcc Rh and rhombohedral Sb.", "Our list of phases has no other structure of this formula, so none was compared."], "structure": {"cell": {"a": 4.424, "c": 5.396}, "sites": [["Mg", "2d", "1/3", "2/3", 0.1518], ["Rh", "1a", 0, 0, 0], ["Rh", "2d", "1/3", "2/3", 0.6573], ["Sb", "1b", 0, 0, 0.5]], "relaxed_in": "r²SCAN", "before_relaxation": {"source": "a calculated one from the Open Quantum Materials Database", "space_group": "P-3m1", "cell": {"a": 4.457, "c": 5.434}, "sites": [["Mg", "2d", "1/3", "2/3", 0.1511], ["Rh", "1a", 0, 0, 0], ["Rh", "2d", "1/3", "2/3", 0.6569], ["Sb", "1b", 0, 0, 0.5]]}}, "values": {"formation_energy_eV_per_atom": -0.637, "energy_above_hull_meV_per_atom": 0, "cohesive_energy_eV_per_atom": 4.35, "band_gap_eV": 0.0, "states_at_fermi_level_per_eV_per_atom": 0.35, "unenhanced_sommerfeld_coefficient_mJ_per_K2_per_mol_of_atoms": 0.82, "density_g_per_cm3": 8.7, "volume_Å3_per_atom": 15.24, "magnetic_order": "none", "formation_energy_with_spin_orbit_eV_per_atom": -0.631, "band_gap_with_spin_orbit_eV": 0.0, "states_at_fermi_level_with_spin_orbit_per_eV_per_atom": 0.35, "dimensions_of_bonding": 3, "is_polar": false, "nearest_neighbours_Å": {"Mg–Rh": 2.67, "Rh–Sb": 2.69}, "neighbours": {"Mg": "8 Rh at 2.67 to 2.75 Å, 3 Mg at 3.03 Å and 3 Sb at 3.17 Å", "Rh1": "6 Mg at 2.68 Å, 2 Sb at 2.70 Å and 6 Rh at 3.15 Å", "Rh2": "5 Mg (1 at 2.67, 1 at 2.73 and 3 at 2.75 Å), 3 Sb at 2.69 Å and 6 Rh (3 at 3.07 and 3 at 3.15 Å)", "Sb": "8 Rh (6 at 2.69 and 2 at 2.70 Å) and 6 Mg at 3.17 Å"}, "lowest_mixture_of_other_formulas": [{"formula": "Mg3Rh4Sb", "space_group": "Im-3m", "share_of_atoms": 0.889, "formation_energy_eV_per_atom": -0.649, "structure_is_from": "our own calculations"}, {"formula": "RhSb", "space_group": "Pnma", "share_of_atoms": 0.111, "formation_energy_eV_per_atom": -0.524, "structure_is_from": "the Materials Project"}], "energy_above_that_mixture_meV_per_atom": -2}, "notes_on_the_results": {"notes": ["The relaxed crystal is itself among the listed phases, one from OQMD.", "No lower state came from starting with parallel spins."]}, "run_times": {"relaxation_and_ground_state": ["The learned potential PET-MAD, first guess at the structure, which DFT may not use (6 atoms): 12 s on 4 vCPUs (Intel Xeon).", "r²SCAN single point, 5 runs (6 atoms): from 4 s (448 k-points, light settings) to 9 s (448 k-points, spin-polarised, light settings) on 4 vCPUs, summing to 36 s.", "r²SCAN relaxation, 2 runs (6 atoms): 14 s (972 k-points, 4 steps) and 17 s (525 k-points, 5 steps) on 4 vCPUs (Intel Xeon).", "r²SCAN single point with band energies (6 atoms, 486 k-points, bands at 231 k-points): 5 s on 16 vCPUs (AMD EPYC).", "r²SCAN single point with density of states (6 atoms, 243 k-points, 1,944-point k-mesh for the density of states): 10 s on 4 vCPUs (Intel Xeon 6975P-C).", "r²SCAN+SOC single point with density of states (6 atoms, 243 k-points, 1,944-point k-mesh for the density of states): 3 s on one H100 GPU.", "Together these used 7.3 vCPU-minutes and 3 s of an H100."]}}